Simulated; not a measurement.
{"formula": "YbCu", "space_group": "Pnma", "property": "plasma frequency and Fermi velocity", "method": {"name": "r²SCAN", "program": "The DFT code and BoltzTraP2 26.3.1", "known_error": "In our tests on 28 metals, its plasma frequencies missed the measured ones by 13% in the median and were mostly too high, most of all in the magnets Fe and FeSn, at 1.7 and 2.6 times the measured."}, "notes": ["BoltzTraP2 interpolated the bands from 216 irreducible k-points. The sums over the Fermi surface are at 300 K, without spin–orbit coupling. The plasma frequency is Drude's, unscreened. All electrons are taken to have one mean free path λ, which isn't calculated. Correlations that make electrons heavier are left out.", "The remaining notes are on the crystal's structure and ground state.", "r²SCAN binds trivalent Yb too weakly, by about 0.6 eV for each Yb atom beyond its usual error, and divalent YbCl₂ by 0.4, in our tests against measurement. It also puts Yb's filled 4f levels too high, which narrows the gap of a compound of divalent Yb or closes it."], "caution": "The crystal's structure or ground state is in some doubt; see the notes after the results.", "structure": {"cell": {"a": 7.36, "b": 4.189, "c": 5.586}, "sites": [["Yb", "4c", 0.1798, 0.25, 0.1279], ["Cu", "4c", 0.0323, 0.25, 0.6142]], "relaxed_in": "r²SCAN", "starting_structure": "a measured one from the Crystallography Open Database"}, "values": {"plasma_frequency_eV": 3.45, "rms_fermi_velocity_1e5_m_per_s": 3.54, "resistivity_times_mean_free_path_1e-16_ohm_m2": 15.4, "lowest_plasma_frequency_eV": 2.9, "highest_plasma_frequency_eV": 3.82, "resistivity_times_mean_free_path_along_best_axis_1e-16_ohm_m2": 12.3, "resistivity_times_mean_free_path_along_worst_axis_1e-16_ohm_m2": 22.3}, "ground_state": {"method": "r²SCAN", "program": "dft", "energy_above_hull_meV_per_atom": 0, "magnetic_order": "none"}, "notes_on_the_results": {"notes": ["The plasma frequency is 3.82 eV along b, 3.56 along a and 2.90 along c, with a root mean square of 3.45. On their own k-mesh, these sums have 0.78 states per eV and atom at the Fermi level.", "The resistivity times λ is 12.3 × 10⁻¹⁶ Ω m² along b, 14.4 along a and 22.3 along c, with a harmonic mean of 15.4.", "The remaining notes are on the crystal's structure and ground state.", "Its volume ends 7% smaller than in the measured structure from which it began, which is beyond the usual error.", "Spin–orbit coupling takes the ground state's density of states at the Fermi level from 0.81 to 2.38 per eV per atom. So large a change may come from a sharp peak, and is then unreliable."]}, "run_times": {"this_property": ["r²SCAN single point with band energies (8 atoms, 280 k-points, bands at 90 k-points): 42 s on 4 vCPUs (AMD EPYC).", "r²SCAN single point with band energies, 2 runs (8 atoms, 280 k-points): 18 s (bands at 216 k-points) and 26 s (bands at 320 k-points) on 16 vCPUs (AMD EPYC).", "BoltzTraP2, band interpolation and Boltzmann transport, 2 runs (8 atoms, 33 bands): 7 s (90 irreducible k-points) and 9 s (216 irreducible k-points) on 4 vCPUs (Intel Xeon).", "Together these used 16 vCPU-minutes."]}}